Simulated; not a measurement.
{"formula": "CrUSe4", "space_group": "P2/m", "property": "effective masses", "method": {"name": "r²SCAN+rVV10 without spin–orbit coupling or phonons, as the bare bands' conductivity masses, averaged over each edge's carriers at 300 K", "program": "The DFT code and BoltzTraP2 26.3.1"}, "notes": ["The layers lie in the ab plane.", "A carrier's mass is the harmonic mean over directions.", "The distance to the next band is the least at one k-point, among the states within 0.1 eV of the edge.", "The moments are held in their order, which a real crystal may have lost at 300 K. Another order, even of nearly the same energy, can halve or double a heavy mass.", "Values are capped at 50 mₑ. A heavier mass is only rough, and the interpolation's noise can make it far too light.", "In reality an actinide's 5f bands are much changed by spin–orbit coupling and by correlation, which are left out, so the figures for any edge that is made of them are only a rough guide.", "The remaining notes are on the crystal's structure and ground state.", "A partly filled 5f shell has several states in r²SCAN, and a calculation can end in one that is up to 0.1 eV per atom above the lowest, with another gap and another ranking of the magnetic orders.", "The ground state's moments on uranium are the spins alone, without the orbital moments that spin–orbit coupling brings. The real moments on uranium, and their order, may be quite different, or they may vanish.", "r²SCAN puts the filled 5f levels of uranium too high and the empty ones too low, so the real gap may be much wider than r²SCAN's.", "With spin–orbit coupling a gap in r²SCAN+rVV10 is usually too narrow, so it needn't be nearer the real one than the gap without.", "r²SCAN+rVV10 can choose the wrong magnetic order, or give one to a crystal that really has none."], "caution": "Some of these results are doubtful; see the notes after them.", "values": {"electron_mass_mₑ": 4.8, "electron_masses_by_direction_mₑ": {"along b": 2.2, "along a": 5.9, "normal to the ab plane": "over 50"}, "electron_mass_within_layers_mₑ": 3.2, "electron_density_of_states_mass_mₑ": 5.9, "effective_density_of_conduction_states_at_300_K_per_cm3": 3.6e+20, "distance_to_the_next_conduction_band_of_its_spin_eV": 0.0, "hole_mass_mₑ": 3.2, "hole_masses_by_direction_mₑ": {"along [10−1]": 1.8, "along b": 3.1, "along [101]": 16}, "hole_mass_within_layers_mₑ": 2.9, "hole_density_of_states_mass_mₑ": 3.1, "effective_density_of_valence_states_at_300_K_per_cm3": 1.3e+20, "distance_to_the_next_valence_band_of_its_spin_eV": 0.09}, "structure": {"cell": {"a": 6.404, "b": 3.907, "c": 6.531, "beta": 107.46}, "sites": [["Cr", "1a", 0, 0, 0], ["U", "1e", 0.5, 0.5, 0], ["Se", "2m", 0.2379, 0, 0.7494], ["Se", "2n", 0.2138, 0.5, 0.2328]], "relaxed_in": "r²SCAN+rVV10", "starting_structure": "a calculated one from the Alexandria database"}, "ground_state": {"method": "r²SCAN+rVV10", "program": "dft", "energy_above_hull_meV_per_atom": 56, "magnetic_order": "antiferromagnetic"}, "notes_on_the_results": {"notes": ["Electrons: 2.22 mₑ along b, 5.93 along a and 530 normal to the ab plane, with a harmonic mean of 4.83. Within the layers the mass runs from 2.22 mₑ along b to 5.93 along a, with a harmonic mean of 3.23. Their density-of-states mass, with all bands and valleys, is 5.90 mₑ. At the edge's own wavevector, the next band of its spin lies 0.03 eV higher. Among the states within 0.1 eV of the edge, that vertical distance falls to zero.", "The gap of these bands, 0.74 eV, is well under HSE06's, 1.32, so their edges may be other states than the real ones, or have other shapes.", "The magnetic cell is twice as large as the crystal's primitive cell. That folds the bands, so the next band can be the same one, brought from another wavevector.", "The remaining notes are on the crystal's structure and ground state.", "Another structure of this formula, one from Alexandria in space group P2/m too but with its atoms arranged differently, lies 5 meV per atom below the crystal."], "on_the_method": {"known_error": "We have no test on magnets or on bands as narrow as its electrons' and holes', whose masses depend strongly on the functional, and whose real carriers often hop as small polarons."}}, "run_times": {"this_property": ["r²SCAN+rVV10 single point with band energies, 7 runs (12 atoms, 120 k-points, spin-polarised): from 16 s (bands at 10 k-points) to 89 s (bands at 320 k-points) on 16 vCPUs, summing to 4.7 min.", "BoltzTraP2, band interpolation and Boltzmann transport (12 atoms, 14 bands, 579 irreducible k-points): 39 s on 4 vCPUs (AMD EPYC).", "Together these used 78 vCPU-minutes."]}}